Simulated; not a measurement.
{"formula": "GaMo4S8", "space_group": "F-43m", "property": "a U for most anions' p and metals' d shells, and the gap", "method": {"name": "ACBN0, starting from the crystal as relaxed in r²SCAN", "program": "Octopus 16.4; Quantum ESPRESSO 7.5", "run_in": "PBEsol+U by ACBN0", "as_run": ["Octopus calculated a U, less its J, for each shell below, from its own orbitals and occupations by ACBN0, self-consistently in PBEsol, starting from the ground state's magnetic order, without spin–orbit coupling and with no atom moved."], "by_quantity": ["band gap: PBEsol with ACBN0's U's"], "in_general": "ACBN0 gives most anions' p shells and most metals' filled or filling d shells a U, from their Hartree–Fock energy, self-consistently in PBEsol without spin–orbit coupling. Its orbitals aren't orthogonalised, which can change gaps by 1 eV. A magnet starts from its ground state's order, and its orbitals' states aren't searched. On 67 crystals, four magnetic, our tests missed measured gaps by 0.5 eV on average, and by up to 2.4. Octopus calculates the U's and the bands, and Quantum ESPRESSO checks the gap with the same U's. Our own scripts read the gaps from them.", "caveats": ["These electrons may settle in several states, and Octopus can't search for the lowest, so the gap may be that of a higher one."]}, "notes": ["Octopus calculated a U, less its J, for each shell below, from its own orbitals and occupations by ACBN0, self-consistently in PBEsol, starting from the ground state's magnetic order, without spin–orbit coupling and with no atom moved.", "The band edges were sought on the k-mesh, and at the ground state's own edges and nearest valleys.", "These electrons may settle in several states, and Octopus can't search for the lowest, so the gap may be that of a higher one."], "values": {"band_gap_by_ACBN0_in_eV": 0.29, "mean_U_of_the_most_electronegative_anion's_p_shell_by_ACBN0_in_eV": 4.1}, "structure": {"cell": {"a": 9.79}, "sites": [["Ga", "4a", 0, 0, 0], ["Mo", "16e", 0.3984, 0.3984, 0.3984], ["S", "16e", 0.135, 0.135, 0.135], ["S", "16e", 0.6331, 0.6331, 0.6331]], "relaxed_in": "r²SCAN", "starting_structure": "a measured one from the Crystallography Open Database"}, "notes_on_the_results": {"notes": ["Hubbard U: Ga 3d 19.86, Mo 4d 2.05, S1 3p 4.49 and S2 3p 3.77 eV. No other shell gets one. A state counts towards a U by its share on that shell, so the U is smaller, often by half, where the shell's band mixes with another.", "Band gap: those U's give 0.29 eV (Quantum ESPRESSO, which checks it, gives 0.29 eV). In plain PBEsol, on the same structure, there is no gap.", "Moments in those shells, with the ground state's in atomic spheres after them: Mo 4d 0.22 (0.17) μB."]}, "run_times": {"this_calculation": ["Octopus, PBEsol ACBN0 self-consistent DFT+U ground state with a second run without U (13 atoms, 2×2×2 k-mesh, 40×42×42 real-space grid, spin-polarised): 44 min on 16 vCPUs (AMD EPYC)."]}}